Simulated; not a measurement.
{"formula": "MgCoCl4·8H2O", "space_group": "P-1", "property": "refractive index and optical absorption", "method": {"name": "r²SCAN+U+rVV10 by independent particles, moved to HSE06's gap, without excitons, local fields, phonons or spin–orbit coupling", "program": "dft", "known_error": "We have no test on magnets, and in our tests on 54 other crystals with direct gaps over 1.2 eV, it missed the refractive index measured below the gap by 3% on average."}, "notes": ["In a magnet one shift for all transitions is crude, and those within an ion's own shell, which colour many such crystals, are missing.", "The onsets share the error of HSE06's gap. In our tests on 44 magnetic insulators of 3d metals, HSE06 missed the measured gap, mostly an edge of absorption, by 0.7 eV on average, and was usually too wide.", "The remaining notes are on the crystal's structure and ground state.", "In our tests on oxides, the gap in r²SCAN with a U missed measured ones by 0.5 eV on average, and was about as often too wide as too narrow.", "r²SCAN+U+rVV10 can choose the wrong magnetic order, or give one to a crystal that really has none."], "structure": {"cell": {"a": 5.975, "b": 6.265, "c": 8.345, "alpha": 80.91, "beta": 89.91, "gamma": 82.74}, "sites": [["Mg", "1a", 0, 0, 0], ["Co", "1h", 0.5, 0.5, 0.5], ["O", "2i", 0.0989, 0.6793, 0.0967], ["O", "2i", 0.1719, 0.9416, 0.7947], ["O", "2i", 0.2425, 0.7442, 0.4354], ["O", "2i", 0.2904, 0.0951, 0.0883], ["H", "2i", 0.0145, 0.4037, 0.8494], ["H", "2i", 0.0946, 0.7311, 0.4839], ["H", "2i", 0.2233, 0.0437, 0.707], ["H", "2i", 0.2385, 0.6375, 0.1598], ["H", "2i", 0.2463, 0.7958, 0.7855], ["H", "2i", 0.2829, 0.1612, 0.1866], ["H", "2i", 0.2684, 0.8955, 0.4331], ["H", "2i", 0.3708, 0.1869, 0.0093], ["Cl", "2i", 0.2482, 0.2373, 0.4401], ["Cl", "2i", 0.378, 0.459, 0.7834]], "relaxed_in": "r²SCAN+U+rVV10 (U = 2.3 eV on Co)", "starting_structure": "a calculated one from the Materials Project"}, "values": {"refractive_index_at_long_wavelengths": 1.59, "electronic_permittivity": 2.53, "refractive_index_at_589_nm": 1.61, "refractive_index_at_589_nm_by_polarisation": {"at 42° from a": 1.58, "at 32° from b": 1.6, "at 49° from a": 1.63}, "birefringence_at_long_wavelengths": 0.051, "birefringence_at_589_nm": 0.053, "abbe_number": 54, "onset_of_direct_absorption_at_1_per_μm_eV": 5.58, "onset_above_band_gap_eV": 0.72, "onset_of_direct_absorption_at_10_per_μm_eV": 6.54, "direct_absorption_at_589_nm_per_μm": 0, "efficiency_of_an_ideal_solar_cell_0.5_μm_thick_by_direct_absorption_percent": 0.0}, "ground_state": {"method": "r²SCAN+U+rVV10", "program": "dft", "energy_above_hull_meV_per_atom": 0, "magnetic_order": "antiferromagnetic"}, "notes_on_the_results": {"notes": ["Every transition is moved up by 1.12 eV, which makes the least direct gap 4.87 eV, as in HSE06. That is also its band gap.", "The transition across r²SCAN+U+rVV10's least direct gap is forbidden or nearly so: its Kane energy 2|p|²/m is under 0.01 eV. No transition at that point up to 3.0 eV higher has a mean Kane energy of 1 eV.", "Direct absorption that is under 1 per μm, but can still matter in a thick piece, begins at the least direct gap of 4.87 eV.", "Some polarisation reaches 1 per μm at 5.47 eV, and at 5.68 eV all of them do, a spread of 0.21 eV. The first polarisation lies at 26° from c and the last at 47° from a, 61° apart. In between, the strongest absorption falls back to 0.91 per μm, at 5.52 eV.", "Up to 12 eV, the mean ε₂, smoothed by 0.1 eV, has peaks of 0.22 at 5.9 eV, 0.68 at 6.6 eV and 3.3 at 10.5 eV."]}, "run_times": {"this_property": ["HSE06 single point with band energies (60 atoms, 8 k-points, bands at 5 k-points, spin-polarised): 81 s on 16 vCPUs (AMD EPYC).", "r²SCAN+U+rVV10 single point with independent-particle optics (60 atoms, 75 k-points, 276 bands, k·p interpolation between the k-points, spin-polarised): 4.5 min on 16 vCPUs (AMD EPYC).", "r²SCAN+U+rVV10 single point with independent-particle optics (60 atoms, 75 k-points, 1 k-point for the optics, 102 empty bands, spin-polarised): 5.0 min on 16 vCPUs (AMD EPYC).", "Together these used 2.9 vCPU-hours."]}}